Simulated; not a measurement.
{"formula": "Y3CuSiS7", "space_group": "P6_3", "property": "point defect", "of": {"defect": "Mg on Y's site"}, "method": {"name": "HSE06 supercell at one k-point, with the atoms held where r²SCAN left them after a search in PBEsol, and corrected for its size", "program": "VASP 6.6.1, with our DFT code for the band gap and the permittivities, and pydefect 0.10.1 for the correction", "known_error": "Only two deep acceptors' levels were checked, which were 0.06 and 0.13 eV deeper than measured; it binds localised holes less deeply than our study in r²SCAN, by up to 2 eV in the widest gaps."}, "notes": ["Charges from +1 to −1 were calculated, in a supercell of 48 atoms whose images lie 9.9 Å apart. There, at one mean-value k-point, away from Γ, VASP relaxed nine defect structures with PBEsol, and then, with r²SCAN, the best at each charge that the defect held. A relaxation stops, often at its first step in the second functional, once it is predicted to gain under 4 meV more in the first or 8 meV in the second, and that gain is counted. One that runs out of steps may have up to 50 meV left. The size correction (after Kumagai and Oba) uses a static permittivity of 14.5 to 17.0 by axis.", "This Mg has no valence electron left to give once the defect's charge is −1, so at +1 the further holes are on the host's atoms. Only the nearest neighbours are listed, so longer bonds may be left out.", "The remaining notes are on the crystal's structure and ground state.", "r²SCAN puts Cu's and Ag's filled d levels too high, so such a compound's gap is typically 0.6 to 1.1 eV too narrow, and can close."], "caution": "Some of these results are doubtful; see the notes after them.", "values": {"host_band_gap_eV": 2.75, "stable_charges": [1, 0, -1], "further_charges_may_be_stable": true, "transition_levels": [{"charges": "+1/0", "above_valence_band_eV": 0.03, "below_conduction_band_eV": 2.72}, {"charges": "0/-1", "above_valence_band_eV": 0.46, "below_conduction_band_eV": 2.29}]}, "structure": {"cell": {"a": 9.887, "c": 5.704}, "sites": [["Y", "6c", 0.1291, 0.3574, 0], ["Cu", "2a", 0, 0, 0.4558], ["Si", "2b", "1/3", "2/3", 0.5892], ["S", "2b", "1/3", "2/3", 0.2209], ["S", "6c", 0.0941, 0.2565, 0.4713], ["S", "6c", 0.1072, 0.5835, 0.7375]], "relaxed_in": "r²SCAN", "starting_structure": "a calculated one from the Materials Project"}, "ground_state": {"method": "r²SCAN", "program": "our DFT code", "energy_above_hull_meV_per_atom": 0, "magnetic_order": "none"}, "notes_on_the_results": {"notes": ["VASP then ran HSE06 on four of the defect's structures and on the perfect cell, with the atoms held. Those are the states that were stable in r²SCAN or might become so, and the hybrid hasn't tested any other charge. The valence-band top is the perfect cell's highest level, moved by r²SCAN's step from its k-point to the true top, and the gap of 2.7 eV is HSE06's by our DFT code.", "As the Fermi level rises through the gap, the defect's charge goes from +1 to 0, then −1. (+1/0) lies 0.03 eV above the valence-band top and 2.72 eV below the conduction-band bottom. (0/−1) lies 0.46 eV above the valence-band top and 2.29 eV below the conduction-band bottom.", "Counting from the valence-band top, the study from r²SCAN's energies, in the same gap, has (0/−1) at 0.58 eV. That study's energy at a charge of 0 isn't plain r²SCAN's, whose self-interaction tends to spread a carrier. The trapped hole's energy is taken from its orbital, as calculated in the same structure without that carrier.", "At a charge of −1, it has 8 S at 2.73 to 3.33 Å and 1 Cu at 3.11 Å, where Y had 8 S at 2.76 to 3.14 Å and 1 Cu at 3.11 Å. At a charge of 0, with one unpaired electron and 44% of the atoms' spin on one Cu, it has 7 S at 2.64 to 3.06 Å, where Y had 8 S at 2.76 to 3.14 Å and 1 Cu at 3.11 Å (of which 1 Cu is now 3.41 Å away and 1 S is now 3.58 Å away), and lies 0.4 Å off the site. At a charge of +1, it has 7 S at 2.52 to 2.88 Å, where Y had 8 S at 2.76 to 3.14 Å and 1 Cu at 3.11 Å (of which 1 Cu is now 3.42 Å away and 1 S is now 3.41 Å away), and lies 0.5 Å off the site, and one S atom has moved 0.9 Å towards the defect's site, and two S have formed a bond of 2.18 Å.", "With self-interaction taken out, the study in r²SCAN traps a hole 0.58 eV from the valence-band top, at a charge of 0. Methods can differ by half an eV or more on such a carrier, even on one structure.", "No starting structure put a second hole into the first one's distortion, so a state with two may lie lower than any here, which would deepen its level or add one.", "The level (+1/0) lies so near the valence-band top that the charge +1 may not be stable. HSE06 often makes so wide a gap too narrow, by a few tenths of an eV or, in the widest, by over 2 eV, so levels may lie further from one edge or both than is given, and one just inside the true gap may be missed."]}, "run_times": {"this_property": ["Our DFT code, r²SCAN single point (24 atoms, 36 k-points): 24 s on 4 vCPUs (Intel Xeon).", "Our DFT code, HSE06 single point with band energies (24 atoms, 36 k-points, bands at 2 k-points): 3.7 min on 16 vCPUs (Intel Xeon).", "Our DFT code, r²SCAN single point with band energies (24 atoms, 45 k-points, bands at 4 k-points): 35 s on 4 vCPUs (Intel Xeon).", "Our DFT code, r²SCAN DFPT Γ-point phonons, permittivity and Born charges with their ground state (24 atoms, 45 k-points, further k-points of its own for the field's response): 1.9 min on 16 vCPUs (AMD EPYC).", "pydefect, finite-size charge corrections, 17 runs: 2 to 5 s each on 4 vCPUs (AMD EPYC), summing to 51 s.", "Its runs, timed or not, include those on the perfect crystal, and the semilocal search for the defect's structures."]}}